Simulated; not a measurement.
{"formula": "Li2CrO2F", "space_group": "P-3m1", "property": "electric field gradients and quadrupole couplings", "method": {"name": "r²SCAN+U (U = 1 eV on Cr)", "program": "dft", "known_error": "In our tests on 74 crystals, none a known magnet or with a U, 83 quadrupole couplings lay typically 10% from the measured ones, but small ones can be far off, and in four salts with nearly degenerate d orbitals Fe's Mössbauer splittings were mostly 1.6 to 3 times too large."}, "notes": ["The gradients are for atoms at rest. Vzz is the tensor's principal value of largest size. A coupling is the size of eQVzz/h, for the isotope's tabulated quadrupole moment Q (Stone, IAEA, INDC(NDS)-0833, 2021).", "The gradients are those of the magnetic state, whose order, uneven filling of the orbitals or slight distortion can give a site a gradient or an asymmetry that the structure's symmetry forbids. Where it makes a site's atoms differ, the largest is given. An NQR line leaves out the hyperfine field of that order, which would split it.", "The remaining notes are on the crystal's structure and ground state.", "In our tests on oxides, the gap in r²SCAN with a U missed measured ones by 0.5 eV on average, and was about as often too wide as too narrow.", "r²SCAN+U can choose the wrong magnetic order, or give one to a crystal that really has none."], "caution": "The crystal's structure or ground state is in some doubt; see the notes after the results.", "values": {"sites": {"Li": {"Vzz_1e21_V_per_m2": 0.032, "asymmetry": 0.36, "Vzz_axis": "at 52° to its shortest bond (to F)", "isotope": "7Li", "quadrupole_coupling_size_MHz": 0.031, "highest_NQR_line_MHz": 0.016}, "Cr": {"Vzz_1e21_V_per_m2": -0.28, "asymmetry": 0.15, "isotope": "53Cr", "quadrupole_coupling_size_MHz": 1.0, "highest_NQR_line_MHz": 0.502}, "O": {"Vzz_1e21_V_per_m2": -1.18, "asymmetry": 0.15, "isotope": "17O", "quadrupole_coupling_size_MHz": 0.733, "highest_NQR_line_MHz": 0.219}, "F": {"Vzz_1e21_V_per_m2": -0.5, "asymmetry": 0.2}}}, "structure": {"cell": {"a": 2.886, "c": 7.09}, "sites": [["Li", "2d", "1/3", "2/3", 0.3398], ["Cr", "1a", 0, 0, 0], ["O", "2d", "1/3", "2/3", 0.8456], ["F", "1b", 0, 0, 0.5]], "relaxed_in": "r²SCAN+U (U = 1 eV on Cr)", "starting_structure": "a calculated one, made by putting other elements into a structure from the Materials Project or the Crystallography Open Database and relaxing it with the learned potential PET-OMat"}, "ground_state": {"method": "r²SCAN+U", "program": "dft", "energy_above_hull_meV_per_atom": 2, "magnetic_order": "antiferromagnetic"}, "notes_on_the_results": {"notes": ["The remaining notes are on the crystal's structure and ground state.", "A non-collinear magnetic order, of which none was calculated, is likely to be lower.", "In its magnetic order, a distortion strains the crystal by up to 0.3% and shifts atoms by up to 0.02 Å, which is averaged out in the structure that is given."]}, "run_times": {"this_property": ["r²SCAN+U single point with electric field gradients (24 atoms, 288 k-points, spin-polarised): 21 s on 16 vCPUs (AMD EPYC)."]}}